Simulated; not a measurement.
{"formula": "Cr5CoIr6", "space_group": "Immm", "property": "magnetic ground state among collinear orders", "method": {"name": "r²SCAN", "program": "dft", "known_error": "On metals of V to Ni other than oxides and halides in our tests, it told rightly whether a magnet has a net moment or is an antiferromagnet in 82 of 96, made strong magnets' net moments 14% too large on average, and gave moments to 13 of 22 that have no magnetic order. Its competing phases and elements may have used any of our builds. Put on one zero, their energies agreed within 0.13 meV per atom in nine of ten, but about one magnetic run in fifty ended in another state."}, "notes": ["The moments are spins alone, and a site's is that within a sphere whose radius is about 0.4 of its atom's shortest bond.", "A label such as Cr1 counts that element's sites, in the structure's order.", "The values with spin–orbit coupling rest on a further run, with no atom moved and the spins started along c. All the others leave it out.", "r²SCAN puts the magnetic metals Cr, Fe and Co too low in energy beside many of their compounds, so one that has been made can seem unstable, most of all where that element is among its competing phases.", "Plain r²SCAN's moments in the antiferromagnetic metals that we tested were about right where the measured ones are large, but 1 to 2 μB too high where those are about 2 μB or less. Plain r²SCAN also gives moments, small or large, to many metals that have no magnetic order.", "r²SCAN's large moments on Cr made several metals' volumes over 5% too large in our tests."], "caution": "Some of these results are doubtful; see the notes after them.", "structure": {"cell": {"a": 3.822, "b": 7.34, "c": 11.468}, "sites": [["Cr", "2a", 0, 0, 0], ["Cr", "4i", 0, 0, 0.3311], ["Cr", "4j", 0.5, 0, 0.1625], ["Co", "2d", 0.5, 0, 0.5], ["Ir", "4h", 0, 0.2414, 0.5], ["Ir", "8l", 0, 0.2549, 0.1651]], "relaxed_in": "r²SCAN", "starting_structure": "a calculated one from the Alexandria database"}, "values": {"magnetic_order": "antiferromagnetic", "kind_of_order_is_decided_in_this_method": true, "net_moment_μB_per_formula_unit": 0.0, "site_moments_μB": {"Cr1": [2.63, -2.63], "Cr2": [2.47, -2.47], "Cr3": [2.62, -2.62], "Co": [1.94, -1.94], "Ir1": [0.15, -0.15], "Ir2": [0.08, -0.08]}, "with_spin_orbit": {"sizes_of_spin_moments_μB": {"Cr": {"from": 2.47, "to": 2.63}, "Co": 1.92}}, "without_it_on_the_same_k_points": {"sizes_of_spin_moments_μB": {"Cr": {"from": 2.48, "to": 2.64}, "Co": 1.95}}, "list_of_orders": [{"order": "the ground state's order (spins opposed in all of the Cr1–Cr3 pairs at 2.68 Å, all of the Co–Cr2 pairs at 2.70 Å, all of the Cr2–Cr3 pairs at 2.77 Å and none of the Co–Cr1 pairs at 3.64 Å)", "energy_meV_per_magnetic_atom": -74}, {"order": "spins opposed in all of the Cr1–Cr3 pairs at 2.68 Å, all of the Co–Cr2 pairs at 2.70 Å, none of the Cr2–Cr3 pairs at 2.77 Å and none of the Co–Cr1 pairs at 3.64 Å", "energy_meV_per_magnetic_atom": 0}, {"order": "spins opposed in all of the Cr1–Cr3 pairs at 2.68 Å, half of the Co–Cr2 pairs at 2.70 Å, half of the Cr2–Cr3 pairs at 2.77 Å and none of the Co–Cr1 pairs at 3.64 Å", "energy_meV_per_magnetic_atom": 14.2}, {"order": "Co opposed to Cr (spins opposed in none of the Cr1–Cr3 pairs at 2.68 Å, all of the Co–Cr2 pairs at 2.70 Å, none of the Cr2–Cr3 pairs at 2.77 Å and all of the Co–Cr1 pairs at 3.64 Å)", "energy_meV_per_magnetic_atom": 120}]}, "ground_state": {"method": "r²SCAN", "program": "dft", "energy_above_hull_meV_per_atom": 12}, "notes_on_the_results": {"notes": ["By their coarse meshes of k-points, the list's energies can be several meV off.", "Spins are opposed in all of the Cr1–Cr3 pairs at 2.67 Å and in all of the Cr2–Cr3 pairs at 2.72 Å. The spins form alternating (100) layers, 1.9 Å apart.", "This is the lowest state found from 40 collinear starts. The list's distances and energies, per Cr or Co atom, are from rougher runs with fewer k-points, on the structure relaxed from parallel spins. With the two compared states relaxed and with the full k-points, this state lies 77 meV per Cr or Co atom below the state that parallel spins led to. Some spins of a parallel start turned over by themselves, so there is no relaxed parallel state to compare with. The list leaves out further states, from +16.9 up."]}}